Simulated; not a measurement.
{"property": "capture of carriers at a defect's level", "host": "zinc-blende InP", "formula": "InP", "space_group": "F-43m", "defect": "an interstitial In", "symbol": "In_i", "level": "(+3/+2)", "series": ["Capture at the levels of In_i in zinc-blende InP", "Capture at the (+3/+2) level of In_i in zinc-blende InP, alone and with a neighbouring defect", "Capture at the (+3/+2) level of interstitials in zinc-blende InP", "Capture at the (+3/+2) level of interstitial In, in several hosts"], "method": "Every value is calculated by DFT, and not measured, in our plane-wave PAW DFT code. Each is under its method's name: the screened hybrid HSE06; DD-r²SCAN, which is r²SCAN with a share of 1/ε∞ = 0.103 of unscreened exact exchange; the middle-range hybrid HISS; or plain r²SCAN, whose gap is too narrow. The cell has 216 sites, on r²SCAN's lattice, with one mean-value k-point and smooth cutoffs centred on 300 eV (HSE06 and HISS) and 360 eV (DD-r²SCAN and r²SCAN). Each charge's start came from a search of many sites, shapes and spins in r²SCAN and HSE06. HSE06 relaxed those starts. To find two states that a downhill path joins, one charge's structure is then given the other charge and relaxed. Each method relaxed both states at those spins, and followed each along the line through the minima, with closed shells kept unpolarised. Lower electronic states were searched for at both minima's structures, and not at the other points. The points take a looser SCF tolerance than the default, which moved a test's energy by under 0.2 meV. Where the carrier leaves its orbital on the defect, the difference of the two curves is extended as a straight line. Levels have Kumagai and Oba's correction (Phys. Rev. B 89, 195205), and count from that method's own band edges. The ions beyond the cell are added, as a second vibration that a point charge displaces, to the relaxation energies, Huang–Rhys factors, light, barriers and cross-sections. Cross-sections follow Alkauskas, Yan and Van de Walle (Phys. Rev. B 90, 075202), on each method's anharmonic curves. All take HSE06's electron–phonon coupling with the bands within 26 meV of the edge, uncorrected for the cell's charge, and a point charge's Sommerfeld factor at HSE06's harmonic mean mass. That analysis is by our own code. There is no spin–orbit coupling, dispersion term, vibrational entropy or narrowing of the gap by vibrations.", "lab_check": {"result": "This kind missed most of the marks that were set before it was compared with measurements. Only its levels passed. The figures are HSE06's, mostly for Si, Ge and GaN, and no gate oxide or silicon nitride was checked.", "levels": "Passed in HSE06 and DD-r²SCAN, and missed in the other two. 55 of 57 were found, and missed by 0.13 eV on average (10% of the gap), and by up to 0.67. DD-r²SCAN's missed by 0.13, HISS's by 0.18 and r²SCAN's by 0.28. Differences within a host missed by 0.14 eV, which is 90% of their mean size, though those over 0.2 eV had the right sign in 93% of pairs. The only three in oxides (Ga₂O₃ and ZnO) were all about 0.4 eV too shallow (34 to 71% of their depth). HSE06's gaps of GaN and AlN are 8% too narrow, and the other hybrids' 5 to 16% too wide. Oxides' gaps may be further off.", "relaxation_energies": "Missed. 20 were too large by 0.17 eV on average (53% of the measured mean), as an offset and not a factor, and the other hybrids' were larger still. In GaN about 0.07 eV of that comes from how the measured ones are defined. Changes within a host were good to 28%, and those over 0.1 eV had the right sign in 96% of pairs. Ten phonon energies were 37% too low, largely as they leave out the ions beyond the cell.", "light": "Missed. All 16 energies were too low, by 0.45 eV on average (17%; DD-r²SCAN's missed by 12% and HISS's by 11%) and by up to 1.3 in ZnO, though changes over 0.2 eV within a host all had the right sign. Ten widths in GaN were within 11% on average, but their order was unreliable.", "cross_sections": "Missed badly. 30 of 44 got a value. The 16 that release under three times their relaxation energy were off by a median factor of 10, and by up to 10⁵. The other 14 were off by a median factor of about 6,000, and by up to 10¹⁰ or more, nearly all too low, as were all 7 at attractive centres.", "barriers": "Missed. The cross-sections' own had a value for only 11, which missed by 0.02 eV on average, or as much as their size. Of the 16 classical barriers on the curves, 8 were under 0.1 eV, and the rest were 0.12 to 2.3 eV. So a high barrier or a small cross-section here doesn't show that the real capture is slow."}, "known_error": "A random sample, of 69 levels of 25 defects, was repeated in HSE06 in a cell about twice as large, at one k-point. In gaps over 2 eV the levels moved by 0.3% of the gap on average, the relaxation energies by 1.5% of their mean and the barriers by 5% of theirs. In narrower gaps those were 1.3%, 7% and 27%, the last mostly in a few cases. Cross-sections typically moved under twofold, but at worst by over 10⁵ (in Ge). By the later, fuller set of those repeats, about one in nine distances between the minima, and one in seven Huang–Rhys factors, moved by 10% or more. Searching 26 crossings in all coordinates changed their barriers by about 20% of their mean, and lowered 5 by over 0.1 eV. In a small cell, VASP's HSE06 repeated 172 sums of the two relaxation energies to 0.3% of their mean in the wider gaps, and to 0.5% in the narrower. In one more it ended in another electronic state, and was 55% higher. A barrier that rests on an extended curve is rough. Searching 47 defects again, with three times the random moves, found a state that was over 0.1 eV lower at 5 of their 154 stable charges (3%), all in oxides.", "definitions": "Q is the mass-weighted distance along the straight line from the higher charge's minimum (x = 0) to the lower's (x = 1). A charge's relaxation energy is its energy at the other's structure above its own minimum. Its phonon energy is from the cell's curvature along Q about that minimum, and its Huang–Rhys factor counts the phonons in its relaxation. A barrier on the curves is the least classical energy at which the two states meet, with the carrier at its band's edge. Tunnelling or a crossing off the line can make a real activation energy far lower, and a repulsive centre's field adds to it. Marcus's is (released − λ)²/4λ, for the mean relaxation energy λ, where the two are within twofold. A capture is inverted if it releases more than the final charge's relaxation energy. Light's energies are vertical ones, between the level and that band's edge. They're given where they lie in the gap and both charges keep the carrier on the defect, and don't show that it glows. A width is at half height, for a Gaussian. It takes one vibration along the line for all those in the cell, and so is narrower than they would give wherever soft and stiff ones both take part. A cross-section is for direct capture by many phonons alone, into one final structure, and is the coefficient over √(3kT/m), with the density-of-states mass. It leaves out capture through excited or hydrogen-like states, other vibrations, Auger capture and light, so a real one can be far larger. The carrier is taken to be in its band, though many oxides trap holes by themselves. A host's atom between the sites, with an empty site beside it, has sometimes just swung aside by about 1 Å, with its bonds whole. A small v is a vacancy.", "notes_with_values_in_HSE06_unless_they_name_another_method": ["Some of these results are doubtful; see the notes after them."], "band_gap_eV": {"HSE06": 1.35, "DD-r²SCAN": 1.48, "HISS": 1.73, "r²SCAN": 1.03}, "level_above_valence_band_eV": {"HSE06": 0.62, "DD-r²SCAN": 0.64, "HISS": 0.83, "r²SCAN": 0.36}, "distance_between_the_minima_u½Å": {"HSE06": 1.41, "DD-r²SCAN": 1.38, "HISS": 1.45, "r²SCAN": 1.32}, "longest_move_of_an_atom_Å": {"HSE06": 0.06, "DD-r²SCAN": 0.06, "HISS": 0.06, "r²SCAN": 0.05}, "part_of_each_relaxation_energy_from_ions_beyond_the_cell_eV": 0.03, "states": [{"charge": 3, "net_spin_μB": 0, "structure_in_HSE06": "One In lies between the sites, with 4 P at 2.56 Å and 6 In at 3.17 Å.", "relaxation_energy_eV": {"HSE06": 0.19, "DD-r²SCAN": 0.18, "HISS": 0.21, "r²SCAN": 0.16}, "phonon_energy_meV": {"HSE06": 26, "DD-r²SCAN": 26, "HISS": 27, "r²SCAN": 25}, "Huang_Rhys_factor": {"HSE06": 7.0, "DD-r²SCAN": 6.7, "HISS": 7.6, "r²SCAN": 6.1}}, {"charge": 2, "net_spin_μB": 1, "structure_in_HSE06": "One In lies between the sites, with 4 P at 2.62 Å and 6 In at 3.14 Å.", "relaxation_energy_eV": {"HSE06": 0.18, "DD-r²SCAN": 0.17, "HISS": 0.19, "r²SCAN": 0.15}, "phonon_energy_meV": {"HSE06": 26, "DD-r²SCAN": 25, "HISS": 26, "r²SCAN": 25}, "Huang_Rhys_factor": {"HSE06": 6.4, "DD-r²SCAN": 6.2, "HISS": 6.9, "r²SCAN": 5.6}}], "electron_capture": {"reaction": "In_i(+3) + e⁻ → In_i(+2)", "centre": "attractive", "energy_released_eV": {"HSE06": 0.73, "DD-r²SCAN": 0.84, "HISS": 0.9, "r²SCAN": 0.67}, "barrier_on_the_curves_eV": {"HSE06": 0.65, "DD-r²SCAN": 1.05, "HISS": 1.06, "r²SCAN": 0.65}, "Marcus's_barrier_eV": {"HSE06": 0.41, "DD-r²SCAN": 0.61, "HISS": 0.6, "r²SCAN": 0.42}, "emitted_light_eV": {"HSE06": 0.56, "DD-r²SCAN": 0.67, "HISS": 0.71, "r²SCAN": 0.52}, "its_width_at_0_K_eV": {"HSE06": 0.16, "DD-r²SCAN": 0.16, "HISS": 0.17, "r²SCAN": 0.15}, "absorbed_light_that_frees_the_carrier_eV": {"HSE06": 0.92, "DD-r²SCAN": 1.02, "HISS": 1.11, "r²SCAN": 0.84}, "doubts_on_the_cross_section": "In HSE06 the capture releases over three times its relaxation energy, where one vibration gives far too little, and other routes usually take over. An attractive centre often captures much faster through its hydrogen-like states.", "direct_multiphonon_cross_section_at_300_K_cm²": {"HSE06": 4.4e-20, "DD-r²SCAN": 1.5e-22, "HISS": 8.8e-23, "r²SCAN": 6.4e-20}, "its_range_among_the_hybrids_in_decades": 2.7, "in_HSE06": {"coupling_eV_per_u½Å": 0.012, "coupling_taken_at": "In_i(+2)", "Sommerfeld_factor_at_300_K": 11.0, "coefficient_at_300_K_cm³_per_s": 1.8e-12, "cross_section_cm²": {"150 K": 3.1e-21, "450 K": 4.1e-19}, "its_activation_energy_near_300_K_eV": 0.13}}, "hole_capture": {"reaction": "In_i(+2) + h⁺ → In_i(+3)", "centre": "repulsive", "energy_released_eV": {"HSE06": 0.62, "DD-r²SCAN": 0.64, "HISS": 0.83, "r²SCAN": 0.36}, "barrier_on_the_curves_eV": {"HSE06": 0.22, "DD-r²SCAN": 0.27, "HISS": 0.43, "r²SCAN": 0.05}, "Marcus's_barrier_eV": {"HSE06": 0.26, "DD-r²SCAN": 0.31, "HISS": 0.49, "r²SCAN": 0.06}, "emitted_light_eV": {"HSE06": 0.43, "DD-r²SCAN": 0.46, "HISS": 0.62, "r²SCAN": 0.2}, "its_width_at_0_K_eV": {"HSE06": 0.18, "DD-r²SCAN": 0.17, "HISS": 0.19}, "absorbed_light_that_frees_the_carrier_eV": {"HSE06": 0.79, "DD-r²SCAN": 0.81, "HISS": 1.02, "r²SCAN": 0.51}, "doubts_on_the_cross_section": "In HSE06 the capture releases over three times its relaxation energy, where one vibration gives far too little, and other routes usually take over. The coupling along the line is very weak, as it is where symmetry forbids it, so other vibrations, or a band just past the edge, may carry the capture. With the coupling at In_i(+2) instead, HSE06 gives 1.6e-24 cm².", "direct_multiphonon_cross_section_at_300_K_cm²": {"HSE06": 3.4e-23, "DD-r²SCAN": 1.3e-23, "HISS": "under 1e-24", "r²SCAN": 2.5e-21}, "in_HSE06": {"coupling_eV_per_u½Å": 0.0002, "coupling_taken_at": "In_i(+3)", "Sommerfeld_factor_at_300_K": 0.0083, "coefficient_at_300_K_cm³_per_s": 4.8e-16, "cross_section_cm²": {"150 K": "under 1e-24", "450 K": 2.7e-22}, "its_activation_energy_near_300_K_eV": 0.14}}, "agreement_between_methods": {"the_level_lies": {"in the gap's lower half": "HSE06, DD-r²SCAN, HISS and r²SCAN"}, "the_lower_barrier_on_the_curves_is": {"the hole's": "HSE06, DD-r²SCAN, HISS and r²SCAN"}, "the_electron's_capture_is": {"inverted": "HSE06, DD-r²SCAN, HISS and r²SCAN"}, "the_hole's_capture_is": {"inverted": "HSE06, DD-r²SCAN, HISS and r²SCAN"}, "range_of_λ_among_the_hybrids_as_percent_of_its_mean": 14}, "atoms_in_HSE06": {"orbital_that_takes_the_carrier": "By Löwdin's projections at x = 0.5 and one k-point, which can make like atoms differ, it has 29% on In1 (mostly s), 6% on In11 (mostly p), 6% on In9 (mostly p), 6% on In10 (mostly p) and 5% on In8 (mostly p), and 9% on the half of the atoms that is furthest from the defect.", "bonds_and_near_distances_that_change_most_Å_from_+3_to_+2": ["P3–In11 2.736 → 2.643", "In10–P2 2.736 → 2.643", "P1–In9 2.736 → 2.643", "P4–In8 2.733 → 2.641", "P2–In1 2.563 → 2.620", "P3–In1 2.563 → 2.619"], "columns": "atom | place at x = 0, in Å from the defect's middle | move to x = 1, in Å | moments at x = 0 and 1, in μB | Bader charges likewise", "nearest_atoms": ["In1 | 0.00 0.00 0.00 | 0.00 0.00 0.00 | 0.00 0.21 | 0.97 0.74", "P1 | -1.48 -1.48 -1.48 | -0.03 -0.03 -0.03 | 0.00 0.05 | -1.07 -1.03", "P2 | -1.48 1.48 1.48 | -0.03 0.03 0.03 | 0.00 0.05 | -1.07 -1.03", "P3 | 1.48 1.48 -1.48 | 0.03 0.03 -0.03 | 0.00 0.05 | -1.07 -1.03", "P4 | 1.48 -1.48 1.48 | 0.03 -0.03 0.03 | 0.00 0.05 | -1.07 -1.03", "In2 | 0.00 0.00 3.17 | 0.00 0.00 -0.03 | 0.00 0.01 | 0.96 0.96", "In3 | 3.17 0.00 0.00 | -0.03 0.00 0.00 | 0.00 0.01 | 0.96 0.96", "In4 | 0.00 -3.17 0.00 | 0.00 0.03 0.00 | 0.00 0.01 | 0.96 0.96", "In5 | 0.00 3.17 0.00 | 0.00 -0.03 0.00 | 0.00 0.01 | 0.96 0.96", "In6 | -3.17 0.00 0.00 | 0.03 0.00 0.00 | 0.00 0.01 | 0.96 0.96", "In7 | 0.00 0.00 -3.17 | 0.00 0.00 0.03 | 0.00 0.01 | 0.96 0.96", "In8 | 3.06 -3.06 3.06 | -0.02 0.02 -0.02 | 0.00 0.05 | 0.99 0.97", "In9 | -3.06 -3.06 -3.06 | 0.02 0.02 0.02 | 0.00 0.06 | 0.99 0.97", "In10 | -3.06 3.06 3.06 | 0.02 -0.02 -0.02 | 0.00 0.06 | 0.99 0.97", "In11 | 3.06 3.06 -3.06 | -0.02 -0.02 0.02 | 0.00 0.06 | 0.99 0.97"]}, "curves_in_HSE06": {"columns": "x | Q in u½Å | the cell's energy in eV above its own minimum, of In_i(+3) | of In_i(+2). Brackets mark a point that the curve leaves out, as one charge's electrons are changing their state there or before it, and a dash one that wasn't obtained.", "points": ["-4.12 | -5.80 | 2.605 | (3.438)", "-3.02 | -4.25 | 1.400 | (2.155)", "-1.96 | -2.76 | 0.596 | 1.197", "-0.93 | -1.31 | 0.136 | 0.527", "0.00 | 0.00 | 0.000 | 0.148", "0.25 | 0.35 | 0.010 | 0.084", "0.50 | 0.70 | 0.040 | 0.038", "0.75 | 1.06 | 0.091 | 0.010", "1.00 | 1.41 | 0.163 | 0.000", "1.95 | 2.75 | 0.642 | 0.152", "2.87 | 4.04 | 1.433 | 0.625", "3.74 | 5.27 | 2.515 | 1.426", "4.61 | 6.48 | (3.795) | 2.631"]}, "host_crystal": {"primitive_cell_Å": ["2.9534 -2.9534 0.0000", "-2.9534 0.0000 -2.9533", "2.9534 2.9534 0.0000"], "supercell_matrix": [[-3, -6, -3], [-3, 0, 3], [-3, 0, -3]], "nearest_image_Å": 17.7, "means_over_directions_in_r²SCAN": {"optical_permittivity": 9.74, "static_permittivity": 12.7, "mean_longitudinal_optical_phonon_meV": 42}, "masses_of_one_band_and_valley_in_HSE06": {"electron": {"density_of_states": 0.081, "harmonic_mean": 0.081}, "hole": {"density_of_states": 0.68, "harmonic_mean": 0.17}}}, "notes_on_the_results": {"notes_with_values_in_HSE06_unless_they_name_another_method": ["In this host bonds that should be equal can come out slightly unequal. "]}, "run_times": ["HSE06 relaxation and search for lower electronic states in our DFT code, 3 runs (217 atoms): 27 to 33 s each on one H100.", "HSE06 in our DFT code: both charges' relaxations, the points of both curves, and the searches for lower electronic states (217 atoms): 256 s on one H100.", "HSE06 relaxation of the perfect supercell, and band edges in the primitive cell, in our DFT code (216 atoms): 16 s on one H200.", "HSE06 electron–phonon couplings with the band edges in our DFT code (217 atoms): 205 s on one H100.", "DD-r²SCAN in our DFT code: both charges' relaxations, the points of both curves, and the searches for lower electronic states (217 atoms): 366 s on one H100.", "DD-r²SCAN relaxation of the perfect supercell, and band edges in the primitive cell, in our DFT code (216 atoms): 21 s on one H200.", "HISS in our DFT code: both charges' relaxations, the points of both curves, and the searches for lower electronic states (217 atoms): 284 s on one H100.", "HISS relaxation of the perfect supercell, and band edges in the primitive cell, in our DFT code (216 atoms): 27 s on one H200.", "r²SCAN in our DFT code: both charges' relaxations, the points of both curves, and the searches for lower electronic states (217 atoms): 2,076 s on 32 vCPUs (AMD EPYC 9755).", "r²SCAN relaxation of the perfect supercell, and band edges in the primitive cell, in our DFT code (216 atoms): 27 s on 32 vCPUs (AMD EPYC)."]}